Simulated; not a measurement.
{"formula": "SrFe2As2", "space_group": "I4/mmm", "property": "relaxed structure and ground state", "method": {"name": "revPBE", "program": "dft", "in_general": "The crystal is relaxed with density functional theory in a plane-wave PAW code, using revPBE, a GGA functional, with spin. DFT starts from a learned potential's guess (PET-MAD or PET-OMat) where that lies near the starting structure, and from the starting structure too where the guess goes far. A few collinear magnetic orders are tried wherever a moment survives, and the relaxation keeps the starting symmetry unless such an order lowers it. All this is at 0 K, for perfectly ordered crystals, without zero-point energy, spin–orbit coupling, a Hubbard U or long-range dispersion forces."}, "values": {"volume_Å3_per_atom": 19.64, "density_g_per_cm3": 5.9, "formation_energy_eV_per_atom": -0.515, "band_gap_eV": 0.0, "magnetic_order": "antiferromagnetic", "net_spin_moment_μB_per_formula_unit": 0.0, "largest_atomic_spin_moment_μB": 2.13}, "structure": {"cell": {"a": 3.989, "c": 12.345}, "sites": [["Sr", "2a", 0, 0, 0], ["Fe", "4d", 0, 0.5, 0.25], ["As", "4e", 0, 0, 0.3585]], "relaxed_in": "revPBE", "starting_structure": "a measured one from the Crystallography Open Database", "before_relaxation": {"space_group": "I4/mmm", "cell": {"a": 3.924, "c": 12.364}, "sites": [["Sr", "2a", 0, 0, 0], ["Fe", "4d", 0, 0.5, 0.25], ["As", "4e", 0, 0, 0.36]]}}, "measured": ["Measured at 297 K: a = 3.924 Å and c = 12.364 Å (Journal of Physics: Condensed Matter 20, 452201_1, 2008; COD 9016374). The relaxed volume is 3.2% larger. In the measured cell, the relaxed fractional coordinates put every atom within 0.02 Å of its measured place."], "notes_on_the_results": {"notes": ["Relaxed SrFe₂As₂: space group I4/mmm, 5 atoms in the primitive cell, 19.64 Å³ per atom, 5.90 g/cm³", "Neighbours: Sr has 8 As at 3.32 Å [SrAs₈ cube]. Fe has 4 As at 2.40 Å and 4 Fe at 2.82 Å [FeAs₄ tetrahedron]. As has 4 Fe at 2.40 Å and 4 Sr at 3.32 Å. The shortest Sr–Fe distance is 3.67 Å and Sr–Sr 3.99 Å.", "Formation energy: −0.515 eV per atom, from fcc Sr (space group Fm-3m, ferromagnetic in revPBE, unlike the real metal), ferromagnetic bcc Fe (space group Im-3m) and grey As (space group R-3m).", "Magnetism: antiferromagnetic, with no net moment. Spins are opposed in half of the Fe–Fe pairs at 2.82 Å and in all at 3.99 Å. The moments within atomic spheres, whose radii are about 0.4 of each atom's shortest bond and so grow with it, are Fe ±2.13 μB.", "This is the lowest state found from 23 collinear starts. On one structure close to the final one, rougher runs with fewer k-points give the states these energies in meV per Fe, by the share of Fe–Fe pairs that are opposed: this order (half at 2.82 Å and all at 6.17 Å), −222; half at 2.82 Å and none at 6.17 Å, −209; all at 2.82 Å and all at 6.17 Å, −127; all at 2.82 Å and none at 6.17 Å, −110; parallel, 0. With each relaxed and with the full k-points, this state lies 115 meV per Fe below the state without moments. The list leaves out further states, from +5.1 up.", "This order strains the crystal by up to 1.0%, which is averaged out in the structure above.", "Band gap (revPBE): none, as the valence and conduction bands overlap, by at least 0.18 eV. The density of states at the Fermi level, averaged over about 0.1 eV, is 0.21 per eV per atom."]}, "run_times": {"this_calculation": ["revPBE single point, 27 runs: from 3 s (5 atoms, 400 k-points, light settings) to 18 s (20 atoms, 100 k-points, spin-polarised, light settings) on 4 vCPUs (AMD EPYC), summing to 3.2 min.", "revPBE single point, 6 runs (spin-polarised): from 10 s (20 atoms, 128 k-points, light settings) to 25 s (20 atoms, 400 k-points) on 16 vCPUs (AMD EPYC), summing to 91 s.", "revPBE relaxation, 2 runs (5 atoms, 400 k-points): 9 s (5 steps) and 10 s (spin-polarised, 7 steps) on 4 vCPUs (AMD EPYC).", "revPBE relaxation, 3 runs (spin-polarised, 6 steps): from 8 s (10 atoms, 200 k-points) to 26 s (20 atoms, 100 k-points) on 16 vCPUs, summing to 45 s.", "revPBE single point with band energies, 4 runs (10 atoms, 800 k-points, spin-polarised): from 12 s (bands at 22 k-points) to 58 s (bands at 639 k-points) on 16 vCPUs, summing to 1.7 min.", "Together these used 77 vCPU-minutes."]}}